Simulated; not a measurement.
{"fragment": "TaHI4", "formula": "TaHI4", "face": "Al₃Ta(110)", "about": "Part of a network of reactions for the thermal atomic layer deposition of Al3Ta on itself. The slab was cut from the crystal at rev-vdW-DF2's lattice (a = 3.846, c = 8.550 Å), and is 8.1 Å thick, with its lowest 57% of atoms held and Al outermost. In rev-vdW-DF2 it had the lowest surface energy of 23 endings of 9 low-index faces that aren't polar, each in its smallest cell, at chemical potentials midway between those of the film's equilibria with its two neighbouring solids. In rev-vdW-DF2's tests of this slab with Cl, CO and an adatom, a finer k-mesh than the energies' moved an energy of adsorption by up to 0.01 eV (0.7%), a wider cell (where the site was the same) by 0.01 eV (0.6%), and more held layers by 0.04 eV (2.3%), where the percentages are of those energies' mean size.", "method": "Plane-wave PAW DFT. rev-vdW-DF2 made the structures and vibrations, from starts that learned potentials proposed, and r²SCAN+rVV10, optB88-vdW and RPBE are single points on those structures. optB88-vdW is close kin to rev-vdW-DF2, so their agreement shows little, and RPBE has no dispersion, so it binds large fragments too weakly. A star marks what is adsorbed. Each fragment is alone in its cell on a clean face, where a film that grows is crowded and rough. Energies are electronic, with no zero-point energy unless they say so. The slab is Al66Ta18, with its lowest 48 atoms held, in a cell of 1.40 nm² by 25 Å, with a dipole correction. Its k-mesh is 2×2 shifted for structures and 3×3 for energies, which are extrapolated from a Gaussian smearing of 0.2 eV. Each energy had a search for lower electronic states. rev-vdW-DF2's also tested for a magnet, and the other methods have spin only where it found one. Free molecules and solids were relaxed in rev-vdW-DF2 too, in cells and meshes of their own, and each method has one cutoff for them and the slab. Atoms count as bonded within 1.22 times the sum of their covalent radii plus 0.1 Å, and hollows of different stacking aren't told apart. Wavenumbers are with the slab held still, so by the reduced mass the stretch of a bond to one of its atoms is too low, by up to about half where that atom is much the lighter.", "search": "The learned potential PET-MAD relaxed 112 starts, which were made by docking it at random sites. It then tried 96 changes to the lowest. Another learned potential relaxed 144 more starts. DFT relaxed 5 of the proposed structures.", "known_errors": ["Against 9 binding energies of H, O and small molecules on Ru, Rh and Ir, derived from measurements, the mean absolute error was 0.33 eV (29% of the mean size) in rev-vdW-DF2, 0.49 (43%) in r²SCAN+rVV10, 0.33 (29%) in optB88-vdW and 0.29 (25%) in RPBE. In rev-vdW-DF2, all of them were too strong. RPBE's error is mostly that of NH₃ and two alkanes, which it binds too weakly or not at all. In rev-vdW-DF2, 7 differences between them of over 0.2 eV (0.61 on average) were 25% off, and 100% had the right sign. So rev-vdW-DF2 missed our pass mark (0.2 eV and 25%, with differences under 50% off and 85% right in sign). Trends between faces are barely tested. No measured case had a halogen, a precursor or a large ligand, or was on Mo or a compound.", "In all 26 whole reactions that were checked against tabulated enthalpies (of metal halides, carbonyls and RuO₄), all four methods put the way from the gaseous precursor to the film too far uphill, by a mean 1.6 to 1.9 eV a molecule (47% to 57% of the mean size). Their spread doesn't show this error, and how it's shared among the steps is unknown.", "A random 75 early fragments were searched again, about three times as hard and from another seed. In rev-vdW-DF2 that found a state over 0.1 eV lower (3% of a mean formation energy) in 6 of them, by at most 0.8 eV. The larger ones among them had had about 50 to 65 starts on PET-MAD, where later ones have 112."], "first_starts_that_became_something_else_on_PET-MAD": {"TaHI3* + I*": 5, "TaHI2* + 2 I*": 2}, "formation_energy_eV": {"reaction": "Ta(solid) + 4 HI(g) → TaHI4* + 1.5 H2(g)", "rev-vdW-DF2": -5.76, "r²SCAN+rVV10": -6.01, "optB88-vdW": -5.98, "RPBE": -4.12, "range": "1.89 eV, 35% of their mean size (0.25 eV without RPBE)", "signs": "agree"}, "in_rev-vdW-DF2": {"bonded": "Ta to 3 Al and 1 Ta; H to 1 Ta; I to 1 Al (×4)", "bonds_to_the_slab_Å": {"Ta1–Al(s)": [2.65, 2.65, 2.75], "Ta1–Ta(s)": [2.88], "H2–Ta(s)": [1.85], "I3–Al(s)": [2.7], "I4–Al(s)": [2.75], "I5–Al(s)": [2.75], "I6–Al(s)": [2.7]}, "own_bonds_Å": {"Ta1–H2": 1.88, "Ta1–I3": 3.1, "Ta1–I4": 3.12, "Ta1–I5": 3.11, "Ta1–I6": 3.1}, "bader_charge_e": -2.78, "bader_charges_e": {"Ta1": 0.14, "H2": -0.48, "I3": -0.63, "I4": -0.59, "I5": -0.58, "I6": -0.63}, "work_function_eV": {"clean": 4.01, "with_it": 4.66}, "d_band_centre_of_the_bonded_atoms_when_clean_eV": 0.47, "largest_move_of_a_slab_atom_Å": 0.18, "poses_and_their_eV_above_it_on_the_structures_mesh": [["Ta to 3 Al and 1 Ta; H to 1 Ta; I to 1 Al (×4)", 0.0], ["Ta to 4 Al and 1 Ta; H to 1 Al; I to 2 Al (×2); I to 1 Al", 0.07], ["Ta to 5 Al and 1 Ta; H to 1 Al; I to 2 Al; I to 1 Al (×3)", 0.07]], "structure_Å": "Ta1 0.00 0.00 1.30; H2 1.76 0.01 0.64; I3 -1.98 -1.85 2.81; I4 1.97 1.99 2.68; I5 1.97 -1.95 2.69; I6 -1.98 1.85 2.81; Ta(s) 1.46 0.01 -1.19; Al(s) -1.30 0.00 -1.12; Al(s) 0.10 2.32 0.00; Al(s) 0.10 -2.31 0.00; Al(s) -2.55 -2.11 0.18; Al(s) 2.92 2.21 0.11; Al(s) 2.91 -2.19 0.11; Al(s) -2.55 2.12 0.18"}, "run_times": ["a search for a fragment's poses with the learned potential PET-MAD (90 atoms): 503 s on 16 vCPUs (AMD EPYC).", "relaxations with a learned potential, and not DFT (90 atoms): 13 s on one shared H100.", "rev-vdW-DF2 relaxation of a slab, 6 runs (84 to 90 atoms): 35 to 849 s each on 16 vCPUs (AMD EPYC, Intel Xeon).", "rev-vdW-DF2 single point on a slab, with a search for lower electronic states, 4 runs (84 to 90 atoms): 18 to 660 s each on 16 vCPUs (AMD EPYC, Intel Xeon).", "r²SCAN+rVV10 single point on a slab, with a search for lower electronic states, 2 runs (84 to 90 atoms): 126 to 195 s each on 16 vCPUs (AMD EPYC, Intel Xeon).", "optB88-vdW single point on a slab, with a search for lower electronic states, 2 runs (84 to 90 atoms): 29 to 138 s each on 16 vCPUs (AMD EPYC, Intel Xeon).", "RPBE single point on a slab, with a search for lower electronic states, 2 runs (84 to 90 atoms): 28 to 106 s each on 16 vCPUs (AMD EPYC, Intel Xeon).", "rev-vdW-DF2 force constants of an adsorbate by finite differences in the DFT code (90 atoms): 1,421 s on 16 vCPUs (Intel Xeon)."]}